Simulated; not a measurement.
{"formula": "MnCu3", "space_group": "Pm-3m", "property": "pair of antisites", "of": {"defect": "Cu and Mn on each other's sites", "charge": 0}, "method": {"name": "r²SCAN supercell, relaxed in a fixed cell", "program": "dft", "known_error": "It wasn't checked against measurement; in seven tests a larger cell changed it by up to 0.34 eV, and may change it by more where the two atoms aren't neighbours or leave their sites."}, "notes": ["Two nearby atoms of unlike elements, from among Cu and Mn, were exchanged in an antiferromagnetic supercell of 64 atoms that repeats every 10.3 Å, and all atoms were relaxed in the fixed cell.", "The remaining notes are on the crystal's structure and ground state.", "r²SCAN can give a metal moments that are too large, or that the real one lacks, and can choose the wrong order."], "caution": "Some of these results are doubtful; see the notes after them.", "structure": {"cell": {"a": 3.673}, "sites": [["Mn", "1a", 0, 0, 0], ["Cu", "3c", 0, 0.5, 0.5]], "relaxed_in": "r²SCAN", "starting_structure": "an ordered model of a disordered alloy, made by putting other elements into a structure from the Materials Project or the Crystallography Open Database and relaxing it with the learned potential PET-OMat"}, "values": {"energy_to_exchange_two_nearby_atoms_eV": -0.2}, "ground_state": {"method": "r²SCAN", "program": "dft", "energy_above_hull_meV_per_atom": 51, "magnetic_order": "antiferromagnetic"}, "notes_on_the_results": {"notes": ["The cheapest pair is Cu–Mn (2.58 Å), whose exchange takes −0.20 eV. Since that is below zero, the crystal is lower with some atoms exchanged than in this order.", "The mean distance to the atoms that were nearest to each site goes from 2.60 to 2.62 Å with Mn on Cu's site (9 Cu and 3 Mn) and from 2.60 to 2.57 Å with Cu on Mn's site (11 Cu and 1 Mn).", "The exchanged atoms' moments: Mn +3.7 μB, against −3.9 on its own site. Each is counted in a sphere whose size follows the atom's shortest bond, so part of a change can come from that. It has a net moment of 7.96 μB.", "A learned potential (PET-OMat) gave DFT its first guesses, and found no other low minimum by pushing the atoms around this pair, leaving aside any in which it goes back. Also relaxed: Cu–Mn (2.61 Å), 0.28 eV higher. That comparison is only on the relaxation's coarser k-points.", "The remaining notes are on the crystal's structure and ground state.", "Another structure of this formula, one from the Materials Project in space group P6_3/mmc, lies 16 meV per atom below the crystal.", "In its magnetic order, a distortion strains the crystal by up to 1.4%, which is averaged out in the structure that is given."]}, "run_times": {"this_property": ["The learned potential PET-OMat, relaxations of a supercell with an antisite pair (64 atoms, 2 defect positions): 21 s on 16 vCPUs (Intel Xeon).", "r²SCAN relaxation in a fixed cell, 4 runs (64 atoms, 3×3×3 k-mesh, spin-polarised, 4 steps): 2.5 to 3.7 min each on 16 vCPUs (AMD EPYC), summing to 12 min.", "r²SCAN single point, 8 runs (spin-polarised): from 15 s (8 atoms, 1,600 k-points) to 8.2 min (64 atoms, 200 k-points) on 16 vCPUs (AMD EPYC), summing to 22 min.", "r²SCAN single point (8 atoms, 216 k-points, spin-polarised): 10 s on 4 vCPUs (AMD EPYC).", "Together these used 9.4 vCPU-hours.", "Its runs, timed or not, include those on the perfect crystal."]}}